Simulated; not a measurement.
{"formula": "La6AgGa", "space_group": "I4/mmm", "property": "Bader charges", "method": {"name": "r²SCAN, with Bader's analysis of the density", "program": "our DFT code", "known_error": "In our tests on over 100 crystals, our DFT code's and VASP's mean charges of an element differed by 0.01 e in the median, and by about 0.3 e at most, in perchlorates, where our DFT code's match a calculation with all the electrons."}, "notes": ["Sites are numbered by element in the order of the structure's list, and are given only where an element's atoms differ by 0.05 e or more.", "A Bader charge is not an oxidation state: in a salt it's usually smaller, and in an alloy it also counts how the atoms share the space.", "Our own script averages the atoms' charges, and gives any maximum of the density on a bond between two like atoms of a non-metal or metalloid to those atoms.", "Electrons between the atoms, as in an electride, count as an atom's unless the density has a maximum there.", "The remaining notes are on the crystal's structure and ground state.", "r²SCAN can give a metal moments that are too large, or that the real one lacks, and can choose the wrong order."], "structure": {"cell": {"a": 5.478, "c": 17.633}, "sites": [["La", "4e", 0, 0, 0.2528], ["La", "8g", 0, 0.5, 0.1012], ["Ag", "2a", 0, 0, 0], ["Ga", "2b", 0, 0, 0.5]], "relaxed_in": "r²SCAN", "starting_structure": "a calculated one from the Alexandria database"}, "values": {"mean_charges_e": {"La": 0.48, "Ag": -1.36, "Ga": -1.52}, "charges_of_unlike_sites_e": {"La1": 0.05, "La2": 0.7}, "mean_basin_volumes_Å3": {"La": 33.5, "Ag": 31.4, "Ga": 32.2}}, "ground_state": {"method": "r²SCAN", "program": "our DFT code", "energy_above_hull_meV_per_atom": 9, "magnetic_order": "antiferromagnetic"}, "run_times": {"this_property": ["Our DFT code, r²SCAN single point with Bader charges (16 atoms, 243 k-points, spin-polarised): 47 s on 16 vCPUs (AMD EPYC)."]}}